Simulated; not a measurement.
{"reaction": "[Ti(C₆H₄O₂)₂(H₂O)₂] ⇌ [Ti(C₆H₄O₂)₂(OH)(H₂O)]⁻ + H⁺", "what": "Loss of a proton from Ti(IV) with 2 × catecholate, at a net charge of 0", "ligand": {"name": "catecholate", "as_a_neutral_molecule": "C₆H₆O₂", "SMILES_without_its_movable_protons,_and_with_its_donors_numbered": "[O-:1]c1ccccc1[O-:2]"}, "about": "An equilibrium in water at 25 °C and infinite dilution, of the sort that decides what wet etches, cleans and polishes dissolve and keep in solution. A complex here has one central atom, and is given in its lowest form found, with whatever number of bound waters that has. Ions and ligands are crossed to fill series, so many of these species would really precipitate, polymerise or react further, or form too slowly to be seen, and none of that is considered.", "series": ["Loss of a proton from M(IV) with 2 × catecholate, at a net charge of 0", "Loss of a proton from Ti(IV) with 2 × L, at a net charge of 0", "Loss of a proton from Ti(IV) with n × catecholate, at a net charge of 0", "Loss of a proton from Ti(IV) with 2 × catecholate, at a net charge of q"], "method": {"solvent": "There are two models of the water, both inside a continuum. The fuller one gives each solute 12 explicit outer waters, beyond any that are bound to its centre. The other has no outer waters. The continuum has no hydrogen bonds, and hydrates small or highly charged ions too weakly, so without outer waters a reaction that neutralises charge is often too favourable by many powers of ten.", "structures": "The learned potential OrbMol-v2, with a cheap continuum and corrections from DFT, searched the number of bound waters, the donors, the protons' places, the shape and the conformation. The lowest forms were then relaxed in B3LYP-D4 by PySCF, in C-PCM water with SMD's radii, with def2-SVP on H to F, def2-TZVP on heavier atoms (less the main groups' f functions), and diffuse functions on N, chalcogens and halogens. They were ranked by their free energy in ωB97M-V, the main method, less 8 kJ/mol for each bound water, which is our estimate of its gain from outer waters. The lowest was given outer waters, as were any close second and any likely form with one or two more bound waters, which may last only among outer ones. The lowest of those was then taken, by that method and the potential's vibrations, or by DFT's own where those were in doubt. It's used in every method. The model with no outer waters uses the form from which that cluster was begun, which needn't be its own lowest. Except under its clusters, a species is described below as it is with no outer waters.", "outer_waters": "The learned potential searched about 250 arrangements of the outer waters on that form, and B3LYP-D4 relaxed the whole of the likeliest cluster in which the solute keeps its protons and ligands. Its vibrations are from one-sided differences of DFT's forces, less the potential's estimate of their anharmonic error. A solute X has the chemical potential of X(H₂O)₁₂, less that of (H₂O)₁₂ at a twelfth of the liquid's concentration. One minimum so stands for the liquid's many arrangements. Bound waters may come off as it relaxes, which leaves more than 12 outer ones, and those further ones are subtracted at water's own chemical potential. The solute's conformation isn't searched again among the waters, so it may keep an inner hydrogen bond that they would really open. A free ligand, or an ion with only water's ligands, usually has the mean of two or three independent searches. Any CCSD(T) value with outer waters is ωB97M-V's, plus what CCSD(T) changes in the reaction without them, in which each proton is for this counted as H₃O⁺ less H₂O. There is none if a species has another form among the waters.", "free_energies": "All methods share the terms for nuclear motion: a rigid rotor with B3LYP-D4's unscaled harmonic vibrations, from differences of its forces, with Grimme's free-rotor entropy for modes under about 100 cm⁻¹. Small imaginary wavenumbers, which waters' nearly free turns often give, count as real. The terms include the spin's multiplicity and the symmetry number, which for a complex and its clusters is that of its donors on the nearest ideal polyhedron, halved if it's chiral and its ligand isn't. A linear complex has the whole molecule's, if that is larger. Other forms, conformers and orbital degeneracy aren't counted. Solutes are at 1 mol/L, and water is the pure liquid.", "stand_ins": "So it searched again, with a closed-shell element standing in for the centre, for the outer waters of [Ti(C₆H₄O₂)₂(H₂O)₂], and for the forms and outer waters of [Ti(C₆H₄O₂)₂(OH)(H₂O)]⁻. DFT relaxed both results with the real element, and the second was taken if it was clearly lower or a new form.", "energies": "Final energies are single points by PySCF, in the def2-TZVPD basis with density fitting, in SMD's continuum of water at 25 °C, with SMD18's radii for Br and I and at least 2 Å for each metal. Elements past Kr have def2's scalar-relativistic core potentials, and there is no other relativity, no spin–orbit coupling and no counterpoise correction. The second continuum is C-PCM, with 1.2 times the van der Waals radii (1.32 Å for H, and at least 2.4 Å for metals) and no surface tensions. The values in a vacuum are on the same structures. There most ions with two or more negative charges don't bind their last electrons, which only the basis holds in.", "water": "With outer waters, a water molecule's chemical potential is the step from (H₂O)₁₂ to (H₂O)₁₃, by the means of about 16 searches of each. Without them, it's that of one molecule in the continuum, at 55.34 mol/L.", "protons": "With outer waters, the proton's chemical potential is calculated, as the step from (H₂O)₁₂ to H⁺(H₂O)₁₂. Without them it isn't calculated: its hydration free energy is −1112.5 kJ/mol, which Tissandier and colleagues derived from measurements (as given by Kelly, Cramer and Truhlar, J. Phys. Chem. B 111, 408).", "properties": "Charges, spins and Wiberg's bond orders are of ωB97M-V's orbitals in SMD, in intrinsic atomic orbitals that are built on the free atoms' Hartree–Fock orbitals. The frontier levels are that calculation's too, where the lowest empty one is often a diffuse state, and the dipole is about the centre of mass.", "tests": "Of 464 species that were searched again with twice the starts, 13 came out over 14 kJ/mol lower with outer waters, which is 2.5 powers of ten in a constant, and 13 as much higher. The largest fall was 25 kJ/mol. Of 925 searches of outer waters on ions that had several, 1 ended over 25 kJ/mol above their middle one, or the lower of two. Such a stray is left out, but wouldn't be noticed in a complex with a ligand, which nearly always has only one. In 189 reactions with no outer waters, ωB97M-V/def2-QZVPPD was 2.9 kJ/mol from the main method on average (4.2% of their free energies' mean size). In 189 reactions with no outer waters, ωB97M-V by Psi4 was 0.9 kJ/mol from the main method on average (1.3% of their free energies' mean size).", "runs": "The runs below include those on rival forms, whose warnings needn't apply to the forms that are used."}, "results": [{"model": "with 12 outer waters", "equation": "[Ti(C₆H₄O₂)₂(H₂O)₂] ⇌ [Ti(C₆H₄O₂)₂(OH)(H₂O)]⁻ + H⁺", "known_error": "Against 183 pKa values of complexes and oxoacids that were measured, or follow from measured constants, ωB97M-V's values with 12 outer waters were 1.6 powers of ten off on average (26% of their mean size), with a mean error of −0.3. The other methods' average misses were: PBE0-D3(BJ) 2.2, r²SCAN-D4 2.6, CCSD(T) 2.1 (on 81). Between like-charged cases that differ only in the ion or the ligand, the 1548 changes were off by 55% of their measured mean size, and 90% of the 1221 of a power of ten or more had the right sign. Within one oxidation state, the 563 changes were off by 80% of their measured mean size, and 85% of the 362 of a power of ten or more had the right sign. The check of ωB97M-V, whose marks were 2 powers of ten, 50% and 85%, was missed. For the 50 with this case's charges, the mean error was −1.0, with a standard deviation of 2.2. For the 3 with this ion, the mean error was −1.4. Too few have this ligand to give an error for those.", "scatter": "Independent searches of one solute's outer waters scatter by about 6 kJ/mol, which here is a standard deviation of about 1.4 in the value.", "pKa": {"ωB97M-V": 1.8, "PBE0-D3(BJ)": 1.2, "r²SCAN-D4": 1.0}, "agreement": "The 3 methods agree in sign, and span 0.8, or 44% of ωB97M-V's value. They share the structures and the model of the water, whose errors aren't in that spread."}, {"model": "with no outer waters", "equation": "[Ti(C₆H₄O₂)₂(H₂O)₂] ⇌ [Ti(C₆H₄O₂)₂(OH)(H₂O)]⁻ + H⁺", "known_error": "Against 184 pKa values of complexes and oxoacids that were measured, or follow from measured constants, ωB97M-V's values with no outer waters were 3.7 powers of ten off on average (61% of their mean size), with a mean error of −1.6. The other methods' average misses were: PBE0-D3(BJ) 3.7, r²SCAN-D4 3.6, LC-ωPBE-D3(BJ) 3.8, CCSD(T) 4.3 (on 98). Between like-charged cases that differ only in the ion or the ligand, the 1583 changes were off by 91% of their measured mean size, and 87% of the 1256 of a power of ten or more had the right sign. Within one oxidation state, the 564 changes were off by 118% of their measured mean size, and 85% of the 363 of a power of ten or more had the right sign. The check of ωB97M-V, whose marks were 2 powers of ten, 50% and 85%, was missed. For the 51 with this case's charges, the mean error was −1.4, with a standard deviation of 3.9. For the 3 with this ion, the mean error was −6.1. Too few have this ligand to give an error for those.", "pKa": {"ωB97M-V": -0.5, "PBE0-D3(BJ)": 2.4, "r²SCAN-D4": 1.1, "LC-ωPBE-D3(BJ)": 2.3}, "agreement": "The 4 methods differ in sign, and span 2.9. They share the structures and the model of the water, whose errors aren't in that spread.", "in_another_continuum": {"ωB97M-V in C-PCM": -1.6}}], "free_energy's_parts_kJ_per_mol": {"ωB97M-V energy in a vacuum": 1272.5, "ωB97M-V SMD solvation": -114.2, "the protons' cited hydration": -1112.5, "B3LYP-D4 nuclear motion, with spin and symmetry": -48.7, "total with no outer waters": -2.9, "ωB97M-V change to the model with outer waters": 13.0, "total with 12 outer waters": 10.1}, "species": [{"species": "[Ti(C₆H₄O₂)₂(H₂O)₂]", "spin": "singlet", "coordination_number": 6, "shape": "distorted octahedral", "opposite_each_other": ["H₂O and phenolic O of C₆H₄O₂", "H₂O and phenolic O of C₆H₄O₂", "phenolic O of C₆H₄O₂ and phenolic O of C₆H₄O₂"], "bonds_to_the_centre": [{"donor": "phenolic O of C₆H₄O₂", "B3LYP-D4_lengths_Å": [1.893, 1.901, 1.941, 1.944], "ωB97M-V_bond_orders": [0.83, 0.81, 0.7, 0.69]}, {"donor": "H₂O", "B3LYP-D4_lengths_Å": [2.13, 2.144], "ωB97M-V_bond_orders": [0.33, 0.31]}], "ωB97M-V_charges_e": {"Ti": 1.52, "C₆H₄O₂, on average": -0.96, "H₂O, on average": 0.2}, "most_positive_proton": {"on": "O", "ωB97M-V_charge_e": 0.447, "B3LYP-D4_bond_length_Å": 0.972}, "ωB97M-V_levels_eV": {"highest filled": -7.976, "lowest empty": -0.103}, "ωB97M-V_dipole_D": 12.67, "ωB97M-V_SMD_solvation_energy_kJ_per_mol": -152.7, "B3LYP-D4_zero_point_energy_kJ_per_mol": 587.8, "symmetry_number": 1.0, "searched": {"relaxations by the learned potential": 264, "constitutions ranked by DFT": 32, "forms that DFT began to relax": 9}, "other_forms": [{"form": "[Ti(C₆H₄O₂)(C₆H₅O₂)(OH)(H₂O)]", "spin": "singlet", "shape": "octahedral", "donors": {"phenolic O of C₆H₄O₂": 2, "phenolic O of C₆H₅O₂": 1, "phenolic OH of C₆H₅O₂": 1, "H₂O": 1, "OH": 1}, "the_ligands'_movable_protons_are_on": {"phenolic O, bound to the centre": 1}, "free_energy_above_it_with_no_outer_waters_kJ_per_mol": {"ωB97M-V": -3.9, "PBE0-D3(BJ)": -0.2, "r²SCAN-D4": 3.5, "LC-ωPBE-D3(BJ)": -6.1}}, {"form": "[Ti(C₆H₄O₂)(C₆H₅O₂)(OH)(H₂O)₂]", "spin": "singlet", "shape": "octahedral", "donors": {"phenolic O of C₆H₅O₂": 1, "phenolic O of C₆H₄O₂": 2, "H₂O": 2, "OH": 1}, "the_ligands'_movable_protons_are_on": {"phenolic O": 1}, "free_energy_above_it_with_no_outer_waters_kJ_per_mol": {"ωB97M-V": 9.6, "PBE0-D3(BJ)": 11.5, "r²SCAN-D4": 12.4, "LC-ωPBE-D3(BJ)": 10.4}}], "B3LYP-D4_harmonic_wavenumbers_cm⁻¹": "18 28 47 54 98 127 145 153 172 177 188 229 233 248 274 288 324 338 340 357 385 408 427 462 465 506 549 570 570 577 578 603 608 609 612 656 665 759 763 767 768 824 830 874 876 877 879 954 957 997 1000 1030 1031 1104 1105 1144 1144 1211 1213 1272 1278 1280 1282 1371 1373 1480 1481 1493 1494 1572 1583 1627 1628 1630 1631 3178 3178 3187 3187 3195 3195 3201 3201 3732 3736 3811 3814", "B3LYP-D4_atoms_Å": "Ti 0.000 0.000 0.000; O -1.413 0.021 -1.334; C -1.295 -0.904 -2.306; C -2.218 -1.152 -3.323; C -1.938 -2.165 -4.254; C -0.757 -2.913 -4.168; C 0.177 -2.666 -3.149; C -0.100 -1.660 -2.225; O 0.696 -1.292 -1.195; H -3.137 -0.564 -3.381; H -2.653 -2.370 -5.055; H -0.556 -3.699 -4.901; H 1.101 -3.243 -3.071; O 0.950 1.560 -0.526; C 1.897 2.013 0.324; C 2.632 3.188 0.176; C 3.591 3.505 1.152; C 3.804 2.661 2.248; C 3.063 1.477 2.399; C 2.109 1.158 1.434; O 1.313 0.070 1.428; H 2.457 3.839 -0.684; H 4.176 4.423 1.050; H 4.555 2.923 2.998; H 3.222 0.812 3.251; O -0.797 -1.643 1.123; O -1.395 1.173 1.102; H -1.341 -2.285 0.636; H -1.266 -1.460 1.954; H -1.165 1.438 2.008; H -2.334 0.924 1.109", "forms_compared_with_outer_waters": {"about": "Each is from its own search, and as DFT left it. Their free energies are by ωB97M-V and the learned potential's vibrations, and are unsure by about 10 kJ/mol. ", "forms": [{"form": "[Ti(C₆H₄O₂)₂(H₂O)₂]", "spin": "singlet", "shape": "octahedral", "donors": {"phenolic O of C₆H₄O₂": 4, "H₂O": 2}, "free_energy_kJ_per_mol": 0}, {"form": "[Ti(C₆H₄O₂)(C₆H₅O₂)(OH)(H₂O)]", "spin": "singlet", "shape": "octahedral", "donors": {"phenolic O of C₆H₄O₂": 2, "phenolic O of C₆H₅O₂": 1, "phenolic OH of C₆H₅O₂": 1, "H₂O": 1, "OH": 1}, "the_ligands'_movable_protons_are_on": {"phenolic O, bound to the centre": 1}, "free_energy_kJ_per_mol": 20}, {"form": "[Ti(C₆H₄O₂)(C₆H₅O₂)(OH)(H₂O)₂]", "spin": "singlet", "shape": "octahedral", "donors": {"phenolic O of C₆H₅O₂": 1, "phenolic O of C₆H₄O₂": 2, "H₂O": 2, "OH": 1}, "the_ligands'_movable_protons_are_on": {"phenolic O": 1}, "free_energy_kJ_per_mol": 33}]}, "its_clusters_with_outer_waters": [{"hydrogen_bonds_given_to_the_outer_waters": 4, "hydrogen_bonds_taken_from_them": 4, "ωB97M-V_charge_on_them_e": 0.19, "B3LYP-D4_bonds_to_the_centre_Å": {"phenolic O of C₆H₄O₂": [1.909, 1.947, 1.95, 1.957], "H₂O": [2.052, 2.066]}, "ωB97M-V_chemical_potential_less_that_with_no_outer_waters_kJ_per_mol": -39.7}], "the_first_cluster's_B3LYP-D4_atoms_Å": "Ti 0.000 0.000 0.000; O -1.323 0.035 -1.428; C -1.114 -0.798 -2.471; C -1.971 -0.988 -3.556; C -1.612 -1.922 -4.542; C -0.422 -2.649 -4.439; C 0.443 -2.461 -3.349; C 0.091 -1.531 -2.371; O 0.807 -1.243 -1.267; H -2.900 -0.419 -3.625; H -2.275 -2.080 -5.396; H -0.158 -3.373 -5.214; H 1.374 -3.024 -3.256; O 0.938 1.604 -0.438; C 2.055 1.887 0.260; C 2.842 3.029 0.118; C 3.983 3.162 0.927; C 4.322 2.171 1.855; C 3.530 1.020 2.000; C 2.396 0.887 1.200; O 1.520 -0.138 1.226; H 2.567 3.796 -0.610; H 4.610 4.052 0.827; H 5.213 2.290 2.477; H 3.786 0.243 2.724; O -0.738 -1.622 1.018; O -1.277 1.121 1.174; H -1.365 -2.194 0.493; H -1.036 -1.592 1.979; H -0.807 1.565 1.948; H -2.102 0.695 1.559; O -4.458 -1.649 0.446; H -3.781 -2.304 0.165; H -5.281 -2.146 0.563; O -3.438 0.088 2.313; H -3.888 -0.532 1.692; H -4.052 0.849 2.455; O 1.786 -3.531 -0.099; H 1.493 -2.676 -0.495; H 1.922 -3.328 0.839; O -0.449 -5.090 -0.481; H -0.521 -5.717 0.255; H 0.373 -4.567 -0.298; O -4.967 2.364 2.454; H -4.456 2.714 1.680; H -4.744 2.950 3.193; O 1.988 -1.949 3.158; H 1.360 -2.681 3.068; H 1.819 -1.366 2.374; O -3.996 0.660 -1.148; H -4.301 -0.099 -0.607; H -3.039 0.470 -1.285; O -1.577 -1.498 3.509; H -2.310 -0.873 3.308; H -0.908 -0.976 4.006; O 0.017 2.153 3.211; H -0.529 2.716 3.779; H 0.255 1.373 3.769; O -2.308 -3.144 -0.514; H -1.707 -3.939 -0.509; H -2.236 -2.781 -1.413; O -3.471 2.965 0.238; H -3.754 2.168 -0.278; H -2.587 2.706 0.552; O 0.574 -0.134 4.633; H 1.190 -0.793 4.221; H 0.788 -0.115 5.578"}, {"species": "[Ti(C₆H₄O₂)₂(OH)(H₂O)]⁻", "spin": "singlet", "coordination_number": 6, "shape": "distorted octahedral", "opposite_each_other": ["H₂O and phenolic O of C₆H₄O₂", "OH and phenolic O of C₆H₄O₂", "phenolic O of C₆H₄O₂ and phenolic O of C₆H₄O₂"], "bonds_to_the_centre": [{"donor": "phenolic O of C₆H₄O₂", "B3LYP-D4_lengths_Å": [1.933, 1.962, 1.968, 1.99], "ωB97M-V_bond_orders": [0.71, 0.66, 0.63, 0.59]}, {"donor": "OH", "B3LYP-D4_lengths_Å": [1.871], "ωB97M-V_bond_orders": [0.89]}, {"donor": "H₂O", "B3LYP-D4_lengths_Å": [2.175], "ωB97M-V_bond_orders": [0.3]}], "ωB97M-V_charges_e": {"Ti": 1.48, "C₆H₄O₂, on average": -1.11, "H₂O": 0.18, "OH": -0.42}, "most_positive_proton": {"on": "O", "ωB97M-V_charge_e": 0.437, "B3LYP-D4_bond_length_Å": 0.971}, "ωB97M-V_levels_eV": {"highest filled": -7.545, "lowest empty": 0.541}, "ωB97M-V_dipole_D": 6.38, "ωB97M-V_SMD_solvation_energy_kJ_per_mol": -266.9, "B3LYP-D4_zero_point_energy_kJ_per_mol": 555.8, "symmetry_number": 0.5, "searched": {"relaxations by the learned potential": 528, "constitutions ranked by DFT": 55, "forms that DFT began to relax": 18}, "other_forms": [{"form": "[Ti(C₆H₄O₂)(C₆H₅O₂)(OH)₂(H₂O)]⁻", "spin": "singlet", "shape": "octahedral", "donors": {"phenolic O of C₆H₅O₂": 1, "phenolic O of C₆H₄O₂": 2, "OH": 2, "H₂O": 1}, "the_ligands'_movable_protons_are_on": {"phenolic O": 1}, "free_energy_above_it_with_no_outer_waters_kJ_per_mol": {"ωB97M-V": 13.2, "PBE0-D3(BJ)": 13.3, "r²SCAN-D4": 14.1, "LC-ωPBE-D3(BJ)": 13.5}}, {"form": "[Ti(C₆H₄O₂)₂(OH)]⁻", "spin": "singlet", "shape": "square pyramidal", "donors": {"phenolic O of C₆H₄O₂": 4, "OH": 1}, "free_energy_above_it_with_no_outer_waters_kJ_per_mol": {"ωB97M-V": 2.5, "PBE0-D3(BJ)": -1.0, "r²SCAN-D4": 9.6, "LC-ωPBE-D3(BJ)": -4.0}}], "B3LYP-D4_harmonic_wavenumbers_cm⁻¹": "23 39 67 92 107 148 180 185 194 217 219 232 248 255 292 303 328 336 360 395 416 461 465 488 512 539 558 563 579 581 590 604 607 621 636 650 756 757 764 766 823 830 871 873 875 878 945 947 988 990 1033 1033 1105 1106 1144 1144 1219 1227 1277 1282 1284 1290 1376 1376 1478 1478 1502 1505 1569 1624 1626 1626 1628 3170 3171 3178 3180 3185 3187 3193 3195 3746 3808 3826", "B3LYP-D4_atoms_Å": "Ti 0.000 0.000 0.000; O -1.597 1.165 -0.231; C -2.409 0.858 -1.251; C -3.591 1.524 -1.585; C -4.348 1.069 -2.677; C -3.928 -0.035 -3.427; C -2.737 -0.707 -3.101; C -1.980 -0.258 -2.018; O -0.816 -0.786 -1.602; H -3.913 2.385 -0.993; H -5.275 1.586 -2.940; H -4.527 -0.380 -4.274; H -2.397 -1.569 -3.681; O 0.389 0.863 1.725; C -0.134 0.260 2.805; C -0.063 0.725 4.120; C -0.658 -0.032 5.145; C -1.311 -1.234 4.857; C -1.387 -1.708 3.535; C -0.799 -0.959 2.515; O -0.796 -1.283 1.207; H 0.450 1.666 4.336; H -0.606 0.328 6.176; H -1.771 -1.813 5.662; H -1.897 -2.645 3.297; O 0.957 1.733 -0.902; O 1.613 -0.865 -0.391; H 1.974 -0.933 -1.287; H 1.904 1.866 -0.734; H 0.524 2.588 -0.746", "forms_compared_with_outer_waters": {"about": "Each is from its own search, and as DFT left it. Their free energies are by ωB97M-V and the learned potential's vibrations, and are unsure by about 10 kJ/mol. ", "forms": [{"form": "[Ti(C₆H₄O₂)₂(OH)(H₂O)]⁻", "spin": "singlet", "shape": "octahedral", "donors": {"phenolic O of C₆H₄O₂": 4, "H₂O": 1, "OH": 1}, "free_energy_kJ_per_mol": 0}, {"form": "[Ti(C₆H₄O₂)(C₆H₅O₂)(OH)₂(H₂O)]⁻", "spin": "singlet", "shape": "octahedral", "donors": {"phenolic O of C₆H₅O₂": 1, "phenolic O of C₆H₄O₂": 2, "OH": 2, "H₂O": 1}, "the_ligands'_movable_protons_are_on": {"phenolic O": 1}, "free_energy_kJ_per_mol": 11}]}, "its_clusters_with_outer_waters": [{"hydrogen_bonds_given_to_the_outer_waters": 3, "hydrogen_bonds_taken_from_them": 6, "ωB97M-V_charge_on_them_e": -0.17, "B3LYP-D4_bonds_to_the_centre_Å": {"phenolic O of C₆H₄O₂": [1.956, 1.964, 1.975, 2.052], "OH": [1.838], "H₂O": [2.085]}, "ωB97M-V_chemical_potential_less_that_with_no_outer_waters_kJ_per_mol": -33.8}], "the_first_cluster's_B3LYP-D4_atoms_Å": "Ti 0.000 0.000 0.000; O -1.770 0.980 -0.340; C -2.568 0.389 -1.243; C -3.883 0.761 -1.531; C -4.604 0.035 -2.492; C -4.017 -1.046 -3.160; C -2.692 -1.420 -2.882; C -1.971 -0.697 -1.929; O -0.695 -0.943 -1.567; H -4.335 1.604 -1.002; H -5.636 0.318 -2.717; H -4.589 -1.606 -3.904; H -2.222 -2.260 -3.397; O 0.130 0.879 1.752; C -0.483 0.274 2.787; C -0.589 0.782 4.082; C -1.267 0.024 5.054; C -1.830 -1.213 4.726; C -1.732 -1.723 3.419; C -1.060 -0.974 2.452; O -0.896 -1.321 1.163; H -0.153 1.753 4.325; H -1.355 0.412 6.072; H -2.355 -1.792 5.489; H -2.173 -2.686 3.153; O 0.838 1.720 -0.828; O 1.644 -0.810 -0.144; H 2.137 -1.168 -0.924; H 1.739 2.033 -0.533; H 0.247 2.520 -0.896; O -1.071 3.592 -0.943; H -1.576 2.766 -0.777; H -1.045 4.021 -0.054; O 3.182 2.564 0.122; H 3.530 1.734 0.550; H 3.873 2.879 -0.479; O 3.718 0.234 1.364; H 3.409 0.493 2.262; H 2.949 -0.203 0.926; O 1.425 3.144 2.296; H 0.924 2.315 2.069; H 2.062 3.230 1.560; O 0.497 -3.066 -2.738; H 0.211 -3.815 -2.160; H 0.045 -2.278 -2.339; O -1.052 4.421 1.712; H -1.676 3.675 1.873; H -0.169 4.071 1.965; O -2.848 2.265 1.836; H -2.620 1.717 2.604; H -2.496 1.760 1.062; O -0.453 -4.959 -0.977; H -1.179 -4.409 -0.583; H -0.902 -5.714 -1.386; O -2.371 -3.318 0.092; H -2.823 -2.903 -0.660; H -1.844 -2.582 0.499; O -0.422 -3.340 -5.315; H 0.288 -3.780 -5.805; H -0.079 -3.260 -4.392; O 2.921 -1.952 -2.269; H 2.117 -2.489 -2.492; H 3.577 -2.592 -1.951; O 2.919 1.299 3.827; H 2.238 0.772 4.273; H 2.419 2.037 3.410"}], "run_times": ["a search by a learned potential (OrbMol-v2, with a cheap continuum), with single points and forces by B3LYP-D4 in C-PCM water in PySCF, 2 runs (39 to 40 atoms): 1,618 to 1,933 s each on 16 vCPUs (AMD EPYC).", "relaxation of the likeliest forms by B3LYP-D4 in C-PCM water, in PySCF, 3 runs (33 to 37 atoms): 1,519 to 2,055 s each on 16 vCPUs (AMD EPYC, Intel Xeon).", "a search by a learned potential (OrbMol-v2, with a cheap continuum), with single points by B3LYP-D4 in C-PCM water in PySCF (3 atoms): 18 s on 8 vCPUs (AMD EPYC).", "relaxation of the likeliest forms by B3LYP-D4 in C-PCM water, in PySCF (3 atoms): 17 s on 4 vCPUs (AMD EPYC).", "vibrations by B3LYP-D4 in C-PCM water, in PySCF (3 atoms): 5 s on 4 vCPUs (AMD EPYC).", "def2-TZVPD single points in PySCF, in four functionals in SMD water, and in ωB97M-V also in C-PCM and a vacuum (3 atoms): 11 s on 4 vCPUs (AMD EPYC).", "def2-TZVPD single points in PySCF, in four functionals in SMD water, and in ωB97M-V also in C-PCM and a vacuum, 4 runs (33 to 37 atoms): 1,074 to 2,131 s each on 16 vCPUs (AMD EPYC, Intel Xeon).", "def2-TZVPD single points in PySCF, in four functionals in SMD water, and in ωB97M-V also in C-PCM and a vacuum, 6 runs (27 to 31 atoms): 1,398 to 2,318 s each on 8 vCPUs (AMD EPYC).", "vibrations by B3LYP-D4 in C-PCM water, in PySCF, 4 runs (31 to 34 atoms): 883 to 1,521 s each on 32 vCPUs (AMD EPYC, Intel Xeon).", "a search for forms with more bound waters by a learned potential (OrbMol-v2, with a cheap continuum), with single points by B3LYP-D4 in C-PCM water in PySCF (34 atoms): 179 s on 8 vCPUs (AMD EPYC).", "a search of outer waters by a learned potential (OrbMol-v2, with a cheap continuum), 5 runs (66 to 70 atoms): 1,075 to 1,991 s each on 32 vCPUs (AMD EPYC, Intel Xeon).", "relaxation with outer waters by B3LYP-D4 in C-PCM water, in PySCF, 10 runs (66 to 70 atoms): 1,170 to 3,391 s each on 32 vCPUs (AMD EPYC, Intel Xeon).", "a search of outer waters by a learned potential (OrbMol-v2, with a cheap continuum), with a closed-shell stand-in for the centre, 5 runs (66 to 70 atoms): 1,307 to 2,543 s each on 32 vCPUs (AMD EPYC, Intel Xeon).", "def2-TZVPD single points in PySCF, in three functionals in SMD water, 5 runs (66 to 70 atoms): 1,621 to 2,093 s each on 60 vCPUs (AMD EPYC, Intel Xeon).", "vibrations with outer waters by B3LYP-D4 in C-PCM water, in PySCF, 9 runs (66 to 67 atoms): 3,145 to 8,466 s each on 32 vCPUs (AMD EPYC, Intel Xeon).", "a search by a learned potential (OrbMol-v2, with a cheap continuum and a closed-shell stand-in for the centre), with single points and forces by B3LYP-D4 in C-PCM water in PySCF (39 atoms): 1,784 s on 16 vCPUs (Intel Xeon).", "vibrations by B3LYP-D4 in C-PCM water, in PySCF, 2 runs (27 to 30 atoms): 2,239 to 2,504 s each on 16 vCPUs (AMD EPYC).", "a search for forms with more bound waters by a learned potential (OrbMol-v2, with a cheap continuum), with single points by B3LYP-D4 in C-PCM water in PySCF (36 atoms): 272 s on 16 vCPUs (AMD EPYC)."]}